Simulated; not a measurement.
{"formula": "Cs2NpI5Br", "space_group": "I4mm", "property": "refractive index and optical absorption", "method": {"name": "r²SCAN+rVV10 by independent particles, moved to HSE06's gap, without excitons, local fields, phonons or spin–orbit coupling", "program": "dft", "known_error": "We have no test on magnets, and in our tests on 54 other crystals with direct gaps over 1.2 eV, it missed the refractive index measured below the gap by 3% on average."}, "notes": ["In a magnet one shift for all transitions is crude, and those within an ion's own shell, which colour many such crystals, are missing. With Np, spin–orbit coupling could lower the edge by anything from almost nothing to about 1.2 eV, and no value from this spectrum is corrected for that. If p, d or f levels of Np and I form a band edge, spin–orbit coupling mixes them, which can brighten a weak or forbidden transition, though not one that parity forbids. r²SCAN+rVV10 misplaces the f levels of Np, so the transitions from or to them are unreliable.", "Spin–orbit coupling, which is left out, splits a partly filled f shell, and may change the gap and this spectrum markedly.", "The onsets share the error of HSE06's gap. We have no test on such magnets, and in our tests on four magnetic dioxides of actinides HSE06 missed the measured gap by 0.3 eV on average.", "The remaining notes are on the crystal's structure and ground state.", "A partly filled 5f shell has several states in r²SCAN, and a calculation can end in one that is up to 0.1 eV per atom above the lowest, with another gap and another ranking of the magnetic orders.", "The ground state's moments on neptunium are the spins alone, without the orbital moments that spin–orbit coupling brings. The real moments on neptunium, and their order, may be quite different, or they may vanish.", "r²SCAN puts the filled 5f levels of neptunium too high and the empty ones too low, so the real gap may be much wider than r²SCAN's, as it was by 1.5 to 2 eV in our tests of three dioxides.", "With spin–orbit coupling a gap in r²SCAN+rVV10 is usually too narrow, so it needn't be nearer the real one than the gap without.", "r²SCAN+rVV10 can choose the wrong magnetic order, or give one to a crystal that really has none."], "caution": "Some of these results are doubtful; see the notes after them.", "values": {"refractive_index_at_long_wavelengths": 2.01, "electronic_permittivity": 4.05, "refractive_index_at_589_nm": 2.17, "refractive_index_at_589_nm_by_polarisation": {"across c": 2.18, "along c": 2.16}, "birefringence_at_long_wavelengths": 0.022, "birefringence_at_589_nm": 0.025, "abbe_number": null, "onset_of_direct_absorption_at_1_per_μm_eV": 2.28, "onset_above_band_gap_eV": 0.09, "onset_of_direct_absorption_at_10_per_μm_eV": 3.01, "direct_absorption_at_589_nm_per_μm": 0, "efficiency_of_an_ideal_solar_cell_0.5_μm_thick_by_direct_absorption_percent": 16.0}, "structure": {"cell": {"a": 8.333, "c": 11.486}, "sites": [["Cs", "4b", 0, 0.5, 0], ["Np", "2a", 0, 0, 0.2456], ["I", "2a", 0, 0, 0.5047], ["I", "8c", 0.2537, 0.2537, 0.251], ["Br", "2a", 0, 0, 0.0068]], "relaxed_in": "r²SCAN+rVV10", "starting_structure": "a calculated one from the Alexandria database"}, "ground_state": {"method": "r²SCAN+rVV10", "program": "dft", "energy_above_hull_meV_per_atom": 4, "magnetic_order": "antiferromagnetic"}, "notes_on_the_results": {"notes": ["Every transition is moved up by 0.77 eV, which makes the least direct gap 2.25 eV, as in HSE06. The band gap in HSE06 is 2.19 eV, and without phonons nothing is absorbed between the two.", "The transition across r²SCAN+rVV10's least direct gap is forbidden or nearly so: its Kane energy 2|p|²/m is under 0.01 eV. The first transition at that point whose mean Kane energy is 1 eV or more lies 2.44 eV higher.", "The polarisations' onsets lie close together: their spread, from where one reaches 1 per μm to where all do, is 0.02 eV.", "Up to 9 eV, the mean ε₂, smoothed by 0.1 eV, has peaks of 1.2 at 3.0 eV, 3.8 at 4.8 eV, 2.6 at 6.2 eV and 5.8 at 8.6 eV.", "The mean index rises by 0.0941 from 656 to 486 nm, for an Abbe number of 12.5, which doesn't count, since the crystal absorbs at or near those wavelengths.", "Sunlight (AM1.5G) offers 10.8 mA/cm² above the band gap of 2.19 eV, of which a film 500 nm thick on a mirror, with no reflection at its front, absorbs 9.2 by direct transitions. With only the radiative loss of a perfect absorber with that gap, a film's efficiency would be 16.0%.", "The order of its spins splits polarisations that the given structure makes alike, so the spread of the onsets is unsure, and the birefringence may owe something to that order."]}, "run_times": {"this_property": ["HSE06 single point with band energies, 2 runs (18 atoms, 8 k-points, bands at 6 k-points, spin-polarised): 12 to 18 min each on 32 vCPUs (Intel Xeon).", "PBEsol+U single point, 2 runs (18 atoms, 4 k-points, spin-polarised): 45 to 71 s each on 4 vCPUs (Intel Xeon).", "PBEsol+U search for the lowest filling of the orbitals (18 atoms, 4 k-points, spin-polarised, light settings): 18 min on 4 vCPUs (Intel Xeon).", "r²SCAN+rVV10 single point with independent-particle optics, 2 runs (18 atoms, 72 k-points, spin-polarised): 3.1 min (1 k-point for the optics, 58 empty bands) and 46 min (155 empty bands, k·p interpolation between the k-points) on 16 vCPUs (Intel Xeon).", "Together these used 31 vCPU-hours."]}}